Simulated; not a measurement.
{"formula": "C13H20Br2O5", "space_group": "P1", "property": "Bader charges", "method": {"name": "r²SCAN+rVV10, with Bader's analysis of the density", "program": "our DFT code", "known_error": "In our tests on over 100 crystals, our DFT code's and VASP's mean charges of an element differed by 0.01 e in the median, and by about 0.3 e at most, in perchlorates, where our DFT code's match a calculation with all the electrons."}, "notes": ["Sites are numbered by element in the order of the structure's list, and are given only where an element's atoms differ by 0.05 e or more.", "A Bader charge is not an oxidation state: in a salt it's usually smaller, and in an alloy it also counts how the atoms share the space.", "Our own script averages the atoms' charges, and gives any maximum of the density on a bond between two like atoms of a non-metal or metalloid to those atoms.", "The remaining notes are on the crystal's structure and ground state.", "In a crystal of molecules, the gap in r²SCAN+rVV10 was typically 35 to 45% narrower than by G₀W₀ in our tests."], "structure": {"cell": {"a": 5.49, "b": 8.333, "c": 9.127, "alpha": 64.89, "beta": 89.79, "gamma": 89.54}, "sites": [["C", "1a", 0, 0, 0], ["C", "1a", 0.0054, 0.2326, 0.7358], ["C", "1a", 0.1267, 0.9643, 0.1591], ["C", "1a", 0.1687, 0.088, 0.8534], ["C", "1a", 0.4711, 0.8524, 0.6124], ["C", "1a", 0.6274, 0.41, 0.1172], ["C", "1a", 0.6712, 0.774, 0.7333], ["C", "1a", 0.7527, 0.338, 0.2829], ["C", "1a", 0.7879, 0.5141, 0.9697], ["C", "1a", 0.8478, 0.291, 0.8435], ["C", "1a", 0.9333, 0.1867, 0.3217], ["C", "1a", 0.9681, 0.9062, 0.3096], ["C", "1a", 0.9634, 0.4193, 0.9019], ["H", "1a", -0.0042, 0.1381, 0.4476], ["H", "1a", 0.0528, 0.5242, 0.7988], ["H", "1a", 0.0833, 0.8616, 0.4178], ["H", "1a", 0.0944, 0.2302, 0.2441], ["H", "1a", 0.1094, 0.3542, 0.9883], ["H", "1a", 0.23, 0.9958, 0.8051], ["H", "1a", 0.2397, 0.0757, 0.1472], ["H", "1a", 0.3274, 0.1447, 0.8856], ["H", "1a", 0.2929, 0.8124, 0.6685], ["H", "1a", 0.4872, 0.996, 0.5535], ["H", "1a", 0.4914, 0.8035, 0.5191], ["H", "1a", 0.494, 0.5082, 0.1173], ["H", "1a", 0.5977, 0.1814, 0.1117], ["H", "1a", 0.6063, 0.2951, 0.373], ["H", "1a", 0.673, 0.3439, 0.7857], ["H", "1a", 0.8466, 0.4463, 0.2966], ["H", "1a", 0.8505, 0.7968, 0.3199], ["H", "1a", 0.8877, 0.1801, 0.671], ["H", "1a", 0.8927, 0.6108, 0.9948], ["H", "1a", 0.9221, 0.8772, 0.0054], ["O", "1a", 0.4874, 0.2797, 0.0956], ["O", "1a", 0.6111, 0.612, 0.8435], ["O", "1a", 0.7973, 0.1208, 0.9738], ["O", "1a", 0.8126, 0.0458, 0.3016], ["O", "1a", 0.8643, 0.8448, 0.7321], ["Br", "1a", 0.1874, 0.4214, 0.5648], ["Br", "1a", 0.365, 0.7719, 0.1941]], "relaxed_in": "r²SCAN+rVV10", "starting_structure": "a measured one from the Crystallography Open Database"}, "values": {"mean_charges_e": {"C": 0.35, "H": 0.08, "O": -1.15, "Br": -0.18}, "charges_of_unlike_sites_e": {"C1": 0.5, "C2": -0.01, "C3": -0.03, "C4": 0.01, "C5": -0.04, "C6": 0.56, "C7": 1.63, "C8": 0.01, "C9": 0.42, "C10": 0.49, "C11": 0.47, "C12": 0.54, "C13": -0.02, "H1": 0.03, "H2": 0.05, "H3": 0.04, "H4": 0.03, "H5": 0.07, "H6": 0.06, "H7": 0.11, "H8": 0.05, "H9": 0.08, "H10": 0.05, "H11": 0.07, "H12": 0.03, "H13": 0.62, "H14": 0.02, "H15": 0.06, "H16": 0.03, "H17": 0.04, "H18": 0.08, "H19": 0.05, "H20": 0.04, "O1": -1.19, "O2": -1.14, "O3": -1.08, "O4": -1.12, "O5": -1.25}, "mean_basin_volumes_Å3": {"C": 7.4, "H": 6.2, "O": 14.4, "Br": 37.2}}, "ground_state": {"method": "r²SCAN+rVV10", "program": "our DFT code", "energy_above_hull_meV_per_atom": 200, "magnetic_order": "none"}, "notes_on_the_results": {"notes": ["The basins leave out 3% of the cell, where the density is under 0.001 electrons per bohr³.", "The remaining notes are on the crystal's structure and ground state.", "Its volume ends 5% smaller than in the measured structure from which it began. The calculation leaves out thermal and zero-point expansion."]}, "run_times": {"this_property": ["Our DFT code, r²SCAN+rVV10 single point with Bader charges (40 atoms, 112 k-points): 34 s on 16 vCPUs (AMD EPYC)."]}}